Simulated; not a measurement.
{"formula": "NbVO5", "space_group": "Pnma", "property": "quasiparticle band gap", "method": {"name": "G₀W₀ from r²SCAN with the DFT code's correction for the incomplete basis, without phonons or spin–orbit coupling, but for the values that name the coupling", "program": "The DFT code, with the basis correction from", "known_error": "In our tests on 28 compounds of Ti, V or Cr, G₀W₀ from r²SCAN with the basis correction and the self-energy's diagonal alone missed 9 measured band gaps by 0.3 eV on average (by 6% in the median) and by 0.9 at worst, and was too wide in 7 and too narrow in 2. It lay from 0.27 eV below to 2.61 eV above the 19 measured optical gaps, which excitons can lower, and differed from them by 32% in the median. Spin–orbit coupling was included in 24 of those tests."}, "notes": ["For the gap with spin–orbit coupling, each band edge is moved as the coupling moves it in r²SCAN.", "Excitons absorb light below this gap: by some tens of meV in a covalent semiconductor, by up to several tenths of an eV in an oxide, and by 1 to 4 eV where molecular ions or separate groups, such as NO₂⁻ or VO₄³⁻, hold them.", "Coordinates of k are in the reciprocal axes of the conventional cell."], "caution": "Some of these results are doubtful; see the notes after them.", "structure": {"cell": {"a": 11.901, "b": 5.557, "c": 6.983}, "sites": [["Nb", "4c", 0.0588, 0.25, 0.1564], ["V", "4c", 0.346, 0.25, 0.9704], ["O", "4a", 0, 0, 0], ["O", "4c", 0.2045, 0.25, 0.0285], ["O", "4c", 0.4235, 0.25, 0.1773], ["O", "8d", 0.1237, 0.5012, 0.3425]], "relaxed_in": "r²SCAN", "starting_structure": "a calculated one from the Materials Cloud three-dimensional crystals database, as copied in the data set Massive Atomic Diversity"}, "values": {"band_gap_eV": 3.36, "gap_type": "indirect, but nearly direct", "valence_top_at": "zone-boundary point k = (0.5, 0, 0.5)", "conduction_bottom_at": "Γ", "least_direct_gap_eV": 3.39, "least_direct_gap_at": "Γ", "numerical_error_eV": 0.25, "quasiparticle_weight_at_valence_top": 0.71, "quasiparticle_weight_at_conduction_bottom": 0.75, "gap_between_the_same_states_in_r²SCAN_eV": 2.35, "gap_between_the_same_states_with_bare_exchange_eV": 13.1, "band_gap_with_spin_orbit_eV": 3.35, "least_direct_gap_with_spin_orbit_eV": 3.39}, "ground_state": {"method": "r²SCAN", "program": "dft", "energy_above_hull_meV_per_atom": 0, "band_gap_eV": 2.34, "magnetic_order": "none"}, "notes_on_the_results": {"notes": ["Other k-points, in another valley or along a flat band, lie so near an edge in energy that whether the gap is direct is too close to tell. Taken at face value, the valence band is 0.02 eV lower at the zone-boundary point k = (0, 0, 0.5) than at the zone-boundary point k = (0.5, 0, 0.5).", "On 16 k-points, with the screening and the empty bands cut off at 100 eV, G₀W₀'s gap is an unconverged 3.39 eV between the final edge states. Extrapolating the mesh, from 6 and 16 points, changes that by 0.00 eV. The DFT code's own correction for the incomplete basis, taken from two further runs on that finer mesh, one without it and one with it and with the program's own choice of bands and screening cutoff, changes it by −0.03 eV. The numerical error is about ±0.25 eV, mostly from the basis. The basis's share of that error isn't measured for this crystal, but is taken as 40% of the correction, and at least 0.25 eV.", "The compact d levels of V converge very slowly with the basis in GW, so where they form a band edge, the gap rests on the DFT code's correction for that basis, and may be off by a few tenths of an eV. Its accuracy isn't established for V, where the error may be larger.", "Spin–orbit coupling changes r²SCAN's gap by under 0.02 eV.", "As is usual, this G₀W₀ takes only the self-energy's diagonal, and linearises the quasiparticle equation. The weights Z are from the runs without the basis correction.", "The DFT code gives the quasiparticle levels and their correction for the basis, and our own scripts extrapolate them in k-points and interpolate them onto a denser mesh of k-points."]}, "run_times": {"this_property": ["G₀W₀@r²SCAN quasiparticle energies with their ground state (28 atoms, 6 k-points, 1,161 bands, 100 eV screening cutoff): 1.9 min on 4 vCPUs (AMD EPYC).", "G₀W₀@r²SCAN quasiparticle energies with their ground state (28 atoms, 16 k-points, 1,161 bands, 100 eV screening cutoff): 2.2 min on 16 vCPUs (AMD EPYC).", "r²SCAN single point with band energies (28 atoms, 24 k-points, bands at 3 k-points): 15 s on 4 vCPUs (AMD EPYC).", "G₀W₀@r²SCAN quasiparticle energies without the basis correction, with their ground state (28 atoms, 16 k-points, 1,161 bands, 100 eV screening cutoff): 4.7 min on 4 vCPUs (Intel Xeon).", "G₀W₀@r²SCAN quasiparticle energies with the basis correction, with their ground state (28 atoms, 16 k-points, 758 bands, 101 eV screening cutoff): 5.6 min on 4 vCPUs (Intel Xeon).", "r²SCAN+SOC single point with band energies (28 atoms, 24 k-points, with a search for the band edges over many further k-points): 28 s on 16 vCPUs (AMD EPYC).", "Together these used 92 vCPU-minutes."]}}